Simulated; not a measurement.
{"formula": "HfCo2Ni", "space_group": "P4/mmm", "property": "relaxed structure and formation energy", "method": {"name": "r²SCAN", "program": "dft", "known_error": "On magnetic metals in our tests, it missed measured formation enthalpies by 0.08 eV per atom and volumes by 2% on average."}, "notes": ["A learned potential took the relaxation's first steps, and DFT finished it. No distortion of lower symmetry was looked for, except any that an order of spins or orbitals brings, so the crystal may be unstable against one.", "The values with spin–orbit coupling rest on a further run, with no atom moved and the spins started along c. All the others leave it out.", "The hull is built from a list of measured and predicted phases of these elements, in the same method. Most of those were relaxed by a learned potential and then loosely by DFT, which in a few left the potential's cell as it was.", "In our tests the cohesive energies of 22 transition metals missed by 0.4 eV per atom on average, and a compound carries its elements' errors in proportion.", "The states at the Fermi level are averaged over about 0.1 eV.", "The formation energy is relative to hcp Hf, ferromagnetic fcc Co (lower in r²SCAN than its usual form) and ferromagnetic fcc Ni.", "Our list of phases has no other structure of this formula, so none was compared.", "r²SCAN puts the magnetic metals Cr, Fe and Co too low in energy beside many of their compounds, so one that has been made can seem unstable, most of all where that element is among its competing phases. In our tests, the formation energies of CoSb, Co₂P, Zr₂Co, HfCo₂, FeGe, FeSi and Cr₃Si lay about 0.1 to 0.2 eV per atom above measured ones, but those of Pt's alloys with Cr or Fe (CrPt₃, FePt, FePt₃ and Fe₃Pt) lay about as far below.", "r²SCAN can give a metal moments that are too large, or that the real one lacks, and can choose the wrong order."], "values": {"formation_energy_eV_per_atom": -0.232, "energy_above_hull_meV_per_atom": 95, "cohesive_energy_eV_per_atom": 5.35, "band_gap_eV": 0.0, "states_at_fermi_level_per_eV_per_atom": 0.54, "unenhanced_sommerfeld_coefficient_mJ_per_K2_per_mol_of_atoms": 1.27, "density_g_per_cm3": 11.53, "volume_Å3_per_atom": 12.78, "magnetic_order": "ferromagnetic", "kind_of_order_is_decided_in_this_method": true, "net_moment_μB_per_formula_unit": 1.82, "formation_energy_with_spin_orbit_eV_per_atom": -0.239, "band_gap_with_spin_orbit_eV": 0.0, "states_at_fermi_level_with_spin_orbit_per_eV_per_atom": 0.54, "dimensions_of_bonding": 3, "is_polar": false, "nearest_neighbours_Å": {"Co–Co": 2.58, "Hf–Ni": 2.58}, "neighbours": {"Hf": "4 Ni at 2.58 Å and 8 Co at 2.65 Å [cuboctahedron]", "Co": "4 Co at 2.58 Å, 4 Hf at 2.65 Å and 4 Ni at 2.65 Å [cuboctahedron]", "Ni": "4 Hf at 2.58 Å and 8 Co at 2.65 Å [cuboctahedron]"}, "shortest_distances_of_other_pairs_Å": {"Hf–Hf": 3.65, "Ni–Ni": 3.65}, "lowest_mixture_of_other_formulas": [{"formula": "Hf6Co23", "space_group": "Fm-3m", "share_of_atoms": 0.569, "formation_energy_eV_per_atom": -0.211, "structure_is_from": "the Materials Project"}, {"formula": "HfNi3", "space_group": "R-3m", "share_of_atoms": 0.333, "formation_energy_eV_per_atom": -0.498, "structure_is_from": "the Materials Project"}, {"formula": "HfCo", "space_group": "Pm-3m", "share_of_atoms": 0.098, "formation_energy_eV_per_atom": -0.412, "structure_is_from": "the Materials Project"}], "energy_above_that_mixture_meV_per_atom": 95}, "structure": {"cell": {"a": 3.649, "c": 3.84}, "sites": [["Hf", "1a", 0, 0, 0], ["Co", "2e", 0, 0.5, 0.5], ["Ni", "1c", 0.5, 0.5, 0]], "relaxed_in": "r²SCAN", "before_relaxation": {"source": "a calculated one from the Alexandria database", "space_group": "P4/mmm", "cell": {"a": 3.721, "c": 3.726}, "sites": [["Hf", "1a", 0, 0, 0], ["Co", "2e", 0, 0.5, 0.5], ["Ni", "1c", 0.5, 0.5, 0]]}}, "run_times": {"relaxation_and_ground_state": ["The learned potential PET-OMat, first guess at the structure, which DFT may not use (4 atoms): 11 s on 4 vCPUs (AMD EPYC).", "r²SCAN single point, 14 runs: from 11 s (4 atoms, 810 k-points, light settings) to 6.2 min (4 atoms, 810 k-points, spin-polarised, light settings) on 4 vCPUs, summing to 17 min.", "r²SCAN single point, 2 runs (16 atoms, spin-polarised): 39 s (256 k-points, light settings) and 83 s (972 k-points) on 16 vCPUs (Intel Xeon).", "r²SCAN relaxation (4 atoms, 686 k-points, spin-polarised, 7 steps): 2.0 min on 4 vCPUs (Intel Xeon).", "r²SCAN relaxation, 4 runs (spin-polarised): from 28 s (8 atoms, 384 k-points, 5 steps) to 2.4 min (4 atoms, 3,888 k-points, 5 steps) on 16 vCPUs, summing to 5.0 min.", "r²SCAN single point with band energies (4 atoms, 3,888 k-points, bands at 370 k-points, spin-polarised): 49 s on 16 vCPUs (Intel Xeon).", "r²SCAN single point with density of states (4 atoms, 2,662 k-points, spin-polarised): 2.3 min on 4 vCPUs (Intel Xeon).", "r²SCAN+SOC single point with density of states (4 atoms, 2,662 k-points): 86 s on 16 vCPUs (AMD EPYC).", "Together these used 3.9 vCPU-hours."]}}